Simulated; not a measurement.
{"formula": "Sr3O2(SO4)", "space_group": "Cmc2_1", "property": "lattice thermal conductivity", "of": {"temperature_K": 600}, "method": {"name": "the phonons' Boltzmann equation by relaxation times, with three-phonon and isotope scattering, and wave-like tunnelling between branches, on forces from r²SCAN", "program": "The DFT code and phono3py 4.13, with our own scripts for the force constants", "known_error": "In our tests near 300 K, some in PBEsol, crystals that were too anharmonic for this method or had imaginary modes came out at 0.3 to 4 times the measured value."}, "notes": ["The crystal is taken as perfectly ordered, and any mixing of its elements on one kind of site, as in a solid solution, would usually lower the conductivity, and greatly if their masses differ widely.", "An element's sites are numbered in the order in which the structure lists them.", "Wavevectors q are in the reciprocal axes of the conventional cell. After ≡ comes the shortest equivalent one.", "The remaining notes are on the crystal's structure and ground state.", "The gap in r²SCAN is typically 20 to 30% too narrow, by our tests."], "caution": "Some of these results are doubtful; see the notes after them.", "values": {"conductivity_W_per_m_K": null}, "structure": {"cell": {"a": 9.627, "b": 11.678, "c": 6.05}, "sites": [["Sr", "4a", 0, 0.0882, 0], ["Sr", "8b", 0.2131, 0.3976, 0.002], ["S", "4a", 0, 0.3252, 0.5039], ["O", "4a", 0, 0.2951, 0.7445], ["O", "4a", 0, 0.4517, 0.4792], ["O", "8b", 0.1255, 0.2773, 0.3954], ["O", "8b", 0.163, 0.0012, 0.25]], "relaxed_in": "r²SCAN", "starting_structure": "a calculated one from the Alexandria database"}, "ground_state": {"method": "r²SCAN", "program": "dft", "energy_above_hull_meV_per_atom": 110, "magnetic_order": "none"}, "notes_on_the_results": {"notes": ["The conductivity isn't settled, since the fitted force constants give imaginary phonons, among them one of 10i cm⁻¹ at the zone-boundary point q = (1, 0, 0) ≡ (0, 1, 0) (in the Brillouin zone of Cmc2_1), moving the atoms mostly along c, with 62% of its kinetic energy on Sr (40% on Sr1 and 23% on Sr2) and 30% on O (10% on O4), which may be the fit's error or a real instability.", "With the imaginary modes simply left out, phono3py gives 0.86 W/(m K) at 600 K, as a mean over directions, with principal values from 0.57 to 1.4. That is by relaxation times and tunnelling, and without four-phonon scattering. It may be far off, and counts as no value. In our test in DFT, five real crystals with modes of up to 110i cm⁻¹ came out at 0.3 to 1.9 times their measured conductivities.", "In its harmonic spectrum, by frozen waves, a mode at Γ or on the zone's boundary is too soft, beside the calculation's noise, to be sure of its frequency or that it's real."]}, "run_times": {"this_property": ["Drawing of randomly displaced supercells: 2 s on 4 vCPUs (Intel Xeon).", "r²SCAN single point, 60 runs: from 8 s (100 atoms, 2 k-points) to 39 s (100 atoms, 2×2×2 k-mesh) on 16 vCPUs, summing to 14 min.", "r²SCAN single point, 14 runs: from 17 s (60 atoms, 2 k-points) to 32 s (60 atoms, 4 k-points) on 4 vCPUs (Intel Xeon), summing to 6.1 min.", "r²SCAN DFPT permittivity and Born charges with their ground state (20 atoms, 32 k-points, further k-points of its own for the field's response): 24 s on 16 vCPUs (Intel Xeon).", "phono3py, harmonic phonons, after a fit of force constants to given forces (20 atoms, 350 q-points): 94 s on 16 vCPUs (Intel Xeon).", "phono3py, phonon Boltzmann transport by relaxation times with three-phonon scattering, after a fit of force constants to given forces (20 atoms, 350 q-points): 2.8 min on 16 vCPUs (Intel Xeon).", "Together these used 5.5 vCPU-hours."]}}